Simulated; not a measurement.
{"material": "amorphous Ta₀.₈Nd₀.₂O₂.₃ on GaN", "family": "amorphous insulators on GaN and silicon carbide", "design": {"channel": "GaN", "host": "Ta", "guest": "Nd", "share": 0.2, "nitrogen": 0}, "what": "one periodic stack of amorphous Ta₀.₈Nd₀.₂O₂.₃ and GaN(0001), with two interfaces", "formula": "Ga120Nd6Ta24H18N120O78", "method": "Quenched from the melt with the learned potential PET-MAD, and partly relaxed in r²SCAN (our DFT code) with the channel's inner planes held. The barriers use this stack's line-up, HSE06 edges for the channel, and dielectric-dependent PBE0 edges for the vibrating glass. The channel is two mirrored halves, whose backs are capped with hydrogen and face each other across a gap.", "check_against_measurements": {"summary": "Barriers for holes were compared with 18 photoemission values from three groups, mostly of simple oxides on GaN. A change of insulator within one group's values was 0.63 eV off, against 1.03 eV for predicting no change, but among the metal oxides alone it was hardly better than predicting no change. Barriers for electrons failed the same check (1.6 eV off, no better than no change), and oxynitrides, the interface's own dipole and the other properties are unchecked.", "properties": {"barrier for holes": {"bar": "missed, with an error in a change of 0.63 eV, where 0.5 was allowed and predicting no change gives 1.03", "least_change_taken_as_resolved": "0.65 eV"}}, "failed": {"barrier for electrons": "an error in a change of 1.63 eV, against a bar of 0.50 and 1.60 for predicting no change"}}, "known_limit": "Against 12 measured cases on GaN and SiC, ten of this method's conduction edges were within about 0.8 eV, as often high as low. MgO's was about 3 eV too low, and that of an oxide of Al and Ti 1.5 eV too high. So a change in the barrier for electrons between insulators was no better than predicting none. Where our DFT code holds a lanthanide's 4f shell in the core, it uses pslibrary's PAW files with an added f projector. That projector was set by agreement with VASP, so a repeat in VASP isn't wholly independent.", "caveats": ["The learned potential treated Nd as La. DFT has Nd with its 4f shell in the core, so the edges leave out any 4f levels.", "By our own rule, a cell is partly crystallised if its cations' strongest Bragg peak is over half a perfect crystal's. Glassy ones have 0.15 to 0.4 of it, and some lie between.", "The hybrid's gaps of these glasses can miss those of real films by about 2 eV either way. Silica's is 9.9 eV against a measured 8.9 (Afanas'ev and Stesmans, 2000), and MgO's barriers on GaN are 2.3 eV for holes and 0.1 for electrons, against a measured 1.2 and 2.8 (Supardan and colleagues, 2019)."], "against_photoemission": "This very pair wasn't compared. In the check's Ta₂O₅ on GaN, the insulator's conduction edge over the channel's valence edge is 0.78 eV above one group's measured value, and the barrier for holes is 0.44 eV above one group's measured value. This design may miss by another amount.", "quench_ps": 13.8, "partly_crystallised": false, "strongest_bragg_peak_of_the_cations": 0.317, "barriers_ev": {"electrons": 1.34, "holes": 1.14}, "r2scan_gap_at_one_k_point_ev": 2.427, "largest_force_left_ev_angstrom": 0.173, "structure_from_learned_potential": {"lattice_angstrom": [[9.567, 5.524, 0.0], [-9.567, 5.524, 0.0], [0.0, 0.0, 45.5]], "sites_fractional": [["Ga", 0.0033, 0.5058, 0.6187], ["Ga", 0.1768, 0.8369, 0.617], ["Ga", 0.0052, 0.0044, 0.6169], ["Ga", 0.1701, 0.3333, 0.6153], ["Ga", 0.3362, 0.6635, 0.6177], ["Ga", 0.3377, 0.1697, 0.6165], ["Ga", 0.507, 0.5042, 0.6142], ["Ga", 0.6746, 0.8378, 0.6174], ["Ga", 0.5093, 0.0033, 0.6141], ["Ga", 0.6755, 0.3361, 0.6157], ["Ga", 0.8361, 0.6683, 0.6161], ["Ga", 0.8398, 0.169, 0.6156], ["N", 0.1722, 0.6685, 0.6033], ["N", 0.3405, 0.0041, 0.602], ["N", 0.1718, 0.1678, 0.6022], ["N", 0.3367, 0.5001, 0.6014], ["N", 0.5034, 0.8318, 0.6036], ["N", 0.5063, 0.3347, 0.6029], ["N", 0.6724, 0.6724, 0.6019], ["N", 0.839, 0.0029, 0.6016], ["N", 0.674, 0.1694, 0.6013], ["N", 0.8388, 0.5036, 0.6016], ["N", 0.0074, 0.8365, 0.6042], ["N", 0.005, 0.3392, 0.6034], ["Ga", 0.1672, 0.6665, 0.5602], ["Ga", 0.3338, 0.0004, 0.5594], ["Ga", 0.1672, 0.1665, 0.5594], ["Ga", 0.3334, 0.5003, 0.5592], ["Ga", 0.5003, 0.8322, 0.56], ["Ga", 0.5008, 0.333, 0.5596], ["Ga", 0.6678, 0.668, 0.5593], ["Ga", 0.8339, 0.0002, 0.5594], ["Ga", 0.6679, 0.1674, 0.5589], ["Ga", 0.8345, 0.5005, 0.5595], ["Ga", 0.0012, 0.8339, 0.5603], ["Ga", 0.0006, 0.3348, 0.56], ["N", 0.0, 0.5, 0.5455], ["N", 0.1667, 0.8333, 0.5455], ["N", 0.0, 0.0, 0.5455], ["N", 0.1667, 0.3333, 0.5455], ["N", 0.3333, 0.6667, 0.5455], ["N", 0.3333, 0.1667, 0.5455], ["N", 0.5, 0.5, 0.5455], ["N", 0.6667, 0.8333, 0.5455], ["N", 0.5, 0.0, 0.5455], ["N", 0.6667, 0.3333, 0.5455], ["N", 0.8333, 0.6667, 0.5455], ["N", 0.8333, 0.1667, 0.5455], ["Ga", 0.0, 0.5, 0.5025], ["Ga", 0.1667, 0.8333, 0.5025], ["Ga", 0.0, 0.0, 0.5025], ["Ga", 0.1667, 0.3333, 0.5025], ["Ga", 0.3333, 0.6667, 0.5025], ["Ga", 0.3333, 0.1667, 0.5025], ["Ga", 0.5, 0.5, 0.5025], ["Ga", 0.6667, 0.8333, 0.5025], ["Ga", 0.5, 0.0, 0.5025], ["Ga", 0.6667, 0.3333, 0.5025], ["Ga", 0.8333, 0.6667, 0.5025], ["Ga", 0.8333, 0.1667, 0.5025], ["N", 0.1667, 0.6667, 0.4884], ["N", 0.3333, 1.0, 0.4884], ["N", 0.1667, 0.1667, 0.4884], ["N", 0.3333, 0.5, 0.4884], ["N", 0.5, 0.8333, 0.4884], ["N", 0.5, 0.3333, 0.4884], ["N", 0.6667, 0.6667, 0.4884], ["N", 0.8333, 1.0, 0.4884], ["N", 0.6667, 0.1667, 0.4884], ["N", 0.8333, 0.5, 0.4884], ["N", 0.0, 0.8333, 0.4884], ["N", 1.0, 0.3333, 0.4884], ["Ga", 0.1667, 0.6667, 0.4454], ["Ga", 0.3333, 1.0, 0.4454], ["Ga", 0.1667, 0.1667, 0.4454], ["Ga", 0.3333, 0.5, 0.4454], ["Ga", 0.5, 0.8333, 0.4454], ["Ga", 0.5, 0.3333, 0.4454], ["Ga", 0.6667, 0.6667, 0.4454], ["Ga", 0.8333, 1.0, 0.4454], ["Ga", 0.6667, 0.1667, 0.4454], ["Ga", 0.8333, 0.5, 0.4454], ["Ga", 0.0, 0.8333, 0.4454], ["Ga", 1.0, 0.3333, 0.4454], ["N", 0.0, 0.5, 0.4313], ["N", 0.1667, 0.8333, 0.4313], ["N", 0.0, 0.0, 0.4313], ["N", 0.1667, 0.3333, 0.4313], ["N", 0.3333, 0.6667, 0.4313], ["N", 0.3333, 0.1667, 0.4313], ["N", 0.5, 0.5, 0.4313], ["N", 0.6667, 0.8333, 0.4313], ["N", 0.5, 0.0, 0.4313], ["N", 0.6667, 0.3333, 0.4313], ["N", 0.8333, 0.6667, 0.4313], ["N", 0.8333, 0.1667, 0.4313], ["Ga", 0.0, 0.5, 0.3883], ["Ga", 0.1667, 0.8333, 0.3883], ["Ga", 0.0, 0.0, 0.3883], ["Ga", 0.1667, 0.3333, 0.3883], ["Ga", 0.3333, 0.6667, 0.3883], ["Ga", 0.3333, 0.1667, 0.3883], ["Ga", 0.5, 0.5, 0.3883], ["Ga", 0.6667, 0.8333, 0.3883], ["Ga", 0.5, 0.0, 0.3883], ["Ga", 0.6667, 0.3333, 0.3883], ["Ga", 0.8333, 0.6667, 0.3883], ["Ga", 0.8333, 0.1667, 0.3883], ["N", 0.1667, 0.6667, 0.3743], ["N", 0.3333, 1.0, 0.3743], ["N", 0.1667, 0.1667, 0.3743], ["N", 0.3333, 0.5, 0.3743], ["N", 0.5, 0.8333, 0.3743], ["N", 0.5, 0.3333, 0.3743], ["N", 0.6667, 0.6667, 0.3743], ["N", 0.8333, 1.0, 0.3743], ["N", 0.6667, 0.1667, 0.3743], ["N", 0.8333, 0.5, 0.3743], ["N", 0.0, 0.8333, 0.3743], ["N", 1.0, 0.3333, 0.3743], ["H", 0.3333, 1.0, 0.3518], ["H", 0.1667, 0.1667, 0.3518], ["H", 0.3333, 0.5, 0.3518], ["H", 0.5, 0.8333, 0.3518], ["H", 0.6667, 0.6667, 0.3518], ["H", 0.6667, 0.1667, 0.3518], ["H", 0.8333, 0.5, 0.3518], ["H", 0.0, 0.8333, 0.3518], ["H", 1.0, 0.3333, 0.3518], ["Ga", 0.0002, 0.5054, 0.0007], ["Ga", 0.1691, 0.8412, 0.0008], ["Ga", 0.9982, 0.9999, 0.0028], ["Ga", 0.1592, 0.3308, 0.0008], ["Ga", 0.3285, 0.6688, 0.9999], ["Ga", 0.3347, 0.169, 0.0026], ["Ga", 0.4994, 0.5058, 0.9963], ["Ga", 0.6679, 0.837, 0.0006], ["Ga", 0.4995, 0.0011, 0.0008], ["Ga", 0.6678, 0.3333, 0.0009], ["Ga", 0.83, 0.6636, 0.9999], ["Ga", 0.8327, 0.1679, 0.9988], ["N", 0.165, 0.6717, 0.0148], ["N", 0.3356, 0.0019, 0.0155], ["N", 0.1662, 0.1685, 0.015], ["N", 0.3294, 0.4997, 0.0125], ["N", 0.4978, 0.8319, 0.0139], ["N", 0.5026, 0.3408, 0.0129], ["N", 0.6652, 0.6683, 0.0133], ["N", 0.8328, 0.0029, 0.0151], ["N", 0.6668, 0.1663, 0.0144], ["N", 0.8331, 0.5012, 0.015], ["N", 0.9974, 0.8317, 0.0138], ["N", 0.9954, 0.336, 0.014], ["Ga", 0.1666, 0.6672, 0.0573], ["Ga", 0.3339, 0.9997, 0.0578], ["Ga", 0.1668, 0.1672, 0.0577], ["Ga", 0.3336, 0.5001, 0.0562], ["Ga", 0.4996, 0.8329, 0.0569], ["Ga", 0.5012, 0.3357, 0.0565], ["Ga", 0.6662, 0.6665, 0.0565], ["Ga", 0.8328, 0.0006, 0.0575], ["Ga", 0.6672, 0.1666, 0.057], ["Ga", 0.8337, 0.5004, 0.0573], ["Ga", 0.9995, 0.8323, 0.0571], ["Ga", 0.9988, 0.3335, 0.057], ["N", 0.0, 0.5, 0.0711], ["N", 0.1667, 0.8333, 0.0711], ["N", 0.0, 0.0, 0.0711], ["N", 0.1667, 0.3333, 0.0711], ["N", 0.3333, 0.6667, 0.0711], ["N", 0.3333, 0.1667, 0.0711], ["N", 0.5, 0.5, 0.0711], ["N", 0.6667, 0.8333, 0.0711], ["N", 0.5, 0.0, 0.0711], ["N", 0.6667, 0.3333, 0.0711], ["N", 0.8333, 0.6667, 0.0711], ["N", 0.8333, 0.1667, 0.0711], ["Ga", 0.0, 0.5, 0.1142], ["Ga", 0.1667, 0.8333, 0.1142], ["Ga", 0.0, 0.0, 0.1142], ["Ga", 0.1667, 0.3333, 0.1142], ["Ga", 0.3333, 0.6667, 0.1142], ["Ga", 0.3333, 0.1667, 0.1142], ["Ga", 0.5, 0.5, 0.1142], ["Ga", 0.6667, 0.8333, 0.1142], ["Ga", 0.5, 0.0, 0.1142], ["Ga", 0.6667, 0.3333, 0.1142], ["Ga", 0.8333, 0.6667, 0.1142], ["Ga", 0.8333, 0.1667, 0.1142], ["N", 0.1667, 0.6667, 0.1282], ["N", 0.3333, 1.0, 0.1282], ["N", 0.1667, 0.1667, 0.1282], ["N", 0.3333, 0.5, 0.1282], ["N", 0.5, 0.8333, 0.1282], ["N", 0.5, 0.3333, 0.1282], ["N", 0.6667, 0.6667, 0.1282], ["N", 0.8333, 1.0, 0.1282], ["N", 0.6667, 0.1667, 0.1282], ["N", 0.8333, 0.5, 0.1282], ["N", 0.0, 0.8333, 0.1282], ["N", 1.0, 0.3333, 0.1282], ["Ga", 0.1667, 0.6667, 0.1712], ["Ga", 0.3333, 1.0, 0.1712], ["Ga", 0.1667, 0.1667, 0.1712], ["Ga", 0.3333, 0.5, 0.1712], ["Ga", 0.5, 0.8333, 0.1712], ["Ga", 0.5, 0.3333, 0.1712], ["Ga", 0.6667, 0.6667, 0.1712], ["Ga", 0.8333, 1.0, 0.1712], ["Ga", 0.6667, 0.1667, 0.1712], ["Ga", 0.8333, 0.5, 0.1712], ["Ga", 0.0, 0.8333, 0.1712], ["Ga", 1.0, 0.3333, 0.1712], ["N", 0.0, 0.5, 0.1853], ["N", 0.1667, 0.8333, 0.1853], ["N", 0.0, 0.0, 0.1853], ["N", 0.1667, 0.3333, 0.1853], ["N", 0.3333, 0.6667, 0.1853], ["N", 0.3333, 0.1667, 0.1853], ["N", 0.5, 0.5, 0.1853], ["N", 0.6667, 0.8333, 0.1853], ["N", 0.5, 0.0, 0.1853], ["N", 0.6667, 0.3333, 0.1853], ["N", 0.8333, 0.6667, 0.1853], ["N", 0.8333, 0.1667, 0.1853], ["Ga", 0.0, 0.5, 0.2283], ["Ga", 0.1667, 0.8333, 0.2283], ["Ga", 0.0, 0.0, 0.2283], ["Ga", 0.1667, 0.3333, 0.2283], ["Ga", 0.3333, 0.6667, 0.2283], ["Ga", 0.3333, 0.1667, 0.2283], ["Ga", 0.5, 0.5, 0.2283], ["Ga", 0.6667, 0.8333, 0.2283], ["Ga", 0.5, 0.0, 0.2283], ["Ga", 0.6667, 0.3333, 0.2283], ["Ga", 0.8333, 0.6667, 0.2283], ["Ga", 0.8333, 0.1667, 0.2283], ["N", 0.1667, 0.6667, 0.2424], ["N", 0.3333, 1.0, 0.2424], ["N", 0.1667, 0.1667, 0.2424], ["N", 0.3333, 0.5, 0.2424], ["N", 0.5, 0.8333, 0.2424], ["N", 0.5, 0.3333, 0.2424], ["N", 0.6667, 0.6667, 0.2424], ["N", 0.8333, 1.0, 0.2424], ["N", 0.6667, 0.1667, 0.2424], ["N", 0.8333, 0.5, 0.2424], ["N", 0.0, 0.8333, 0.2424], ["N", 1.0, 0.3333, 0.2424], ["H", 0.3333, 1.0, 0.2648], ["H", 0.1667, 0.1667, 0.2648], ["H", 0.3333, 0.5, 0.2648], ["H", 0.5, 0.8333, 0.2648], ["H", 0.6667, 0.6667, 0.2648], ["H", 0.6667, 0.1667, 0.2648], ["H", 0.8333, 0.5, 0.2648], ["H", 0.0, 0.8333, 0.2648], ["H", 1.0, 0.3333, 0.2648], ["Ta", 0.4278, 0.531, 0.7389], ["O", 0.7162, 0.3371, 0.6554], ["O", 0.9711, 0.9743, 0.7615], ["O", 0.5974, 0.6792, 0.7298], ["O", 0.4682, 0.9061, 0.7728], ["Ta", 0.8261, 0.5177, 0.6811], ["O", 0.0058, 0.6462, 0.8009], ["O", 0.0031, 0.0077, 0.9622], ["O", 0.2951, 0.4506, 0.8765], ["Ta", 0.8498, 0.9964, 0.6813], ["O", 0.4062, 0.1379, 0.9069], ["O", 0.219, 0.626, 0.9062], ["O", 0.7073, 0.8693, 0.657], ["O", 0.4388, 0.7909, 0.8286], ["Ta", 0.8719, 0.2473, 0.8179], ["O", 0.2046, 0.2009, 0.9232], ["O", 0.4111, 0.0424, 0.85], ["O", 0.6981, 0.0654, 0.8146], ["O", 0.8384, 0.1621, 0.6564], ["O", 0.3831, 0.5589, 0.7774], ["O", 0.0646, 0.6754, 0.8617], ["O", 0.37, 0.2242, 0.8084], ["O", 0.8106, 0.6401, 0.6557], ["Ta", 0.8181, 0.4816, 0.9355], ["O", 0.0546, 0.9558, 0.9101], ["O", 0.8381, 0.1423, 0.9581], ["O", 0.2385, 0.1809, 0.8583], ["O", 0.5456, 0.8367, 0.9108], ["Ta", 0.1582, 0.6991, 0.9363], ["Ta", 0.3814, 0.0269, 0.6758], ["Ta", 0.5869, 0.8826, 0.803], ["Ta", 0.2515, 0.0505, 0.9296], ["O", 0.6825, 0.8586, 0.96], ["Ta", 0.6717, 0.6468, 0.8474], ["O", 0.8425, 0.0475, 0.9099], ["Ta", 0.8517, 0.2169, 0.8881], ["O", 0.6846, 0.7953, 0.8253], ["O", 0.6748, 0.4567, 0.7086], ["Nd", 0.8982, 0.5247, 0.7568], ["O", 0.8492, 0.3514, 0.7046], ["Nd", 0.5794, 0.2772, 0.8767], ["O", 0.19, 0.3325, 0.656], ["Nd", 0.3736, 0.8073, 0.8746], ["O", 0.1874, 0.8643, 0.9595], ["O", 0.2346, 0.8595, 0.6567], ["Nd", 0.6836, 0.697, 0.9252], ["O", 0.3327, 0.921, 0.7113], ["Ta", 0.7895, 0.8079, 0.7473], ["O", 0.3817, 0.1186, 0.7466], ["Ta", 0.1591, 0.2935, 0.8599], ["Ta", 0.0258, 0.8101, 0.8838], ["O", 0.7626, 0.253, 0.8554], ["O", 0.7647, 0.5298, 0.8443], ["O", 0.3026, 0.5541, 0.7128], ["O", 0.7118, 0.3386, 0.9616], ["Ta", 0.3709, 0.3919, 0.7979], ["Ta", 0.0366, 0.1626, 0.7537], ["O", 0.4933, 0.4143, 0.7612], ["Ta", 0.6513, 0.9906, 0.9359], ["O", 0.4933, 0.535, 0.9562], ["O", 0.0229, 0.4214, 0.8378], ["Nd", 0.1818, 0.6788, 0.6951], ["Ta", 0.9439, 0.5446, 0.8335], ["O", 0.0503, 0.2849, 0.8999], ["O", 0.5434, 0.1787, 0.6996], ["O", 0.2488, 0.9496, 0.7947], ["O", 0.6912, 0.8703, 0.7702], ["O", 0.8712, 0.3774, 0.9075], ["O", 0.2266, 0.8662, 0.9061], ["O", 0.8078, 0.6681, 0.763], ["O", 0.661, 0.1213, 0.9041], ["O", 0.2881, 0.6667, 0.9601], ["O", 0.3975, 0.3899, 0.7084], ["O", 0.3368, 0.15, 0.6575], ["O", 0.324, 0.6267, 0.6581], ["O", 0.4971, 0.5097, 0.6543], ["O", 0.2071, 0.3464, 0.8197], ["O", 0.9439, 0.2226, 0.7809], ["O", 0.2228, 0.2856, 0.7618], ["O", 0.1789, 0.7424, 0.7494], ["O", 0.681, 0.4728, 0.91], ["Ta", 0.2731, 0.0514, 0.8302], ["O", 0.3385, 0.1456, 0.9636], ["O", 0.8043, 0.6273, 0.9597], ["Ta", 0.7231, 0.1949, 0.685], ["O", 0.5247, 0.0013, 0.9605], ["O", 0.6735, 0.3066, 0.7552], ["O", 0.1039, 0.9177, 0.8487], ["O", 0.9779, 0.6648, 0.9161], ["Nd", 0.2928, 0.4715, 0.9276], ["Ta", 0.0129, 0.14, 0.9362], ["O", 0.9966, 0.0246, 0.6566], ["O", 0.5314, 0.0302, 0.6554], ["O", 0.942, 0.1727, 0.8515], ["Ta", 0.3404, 0.4701, 0.6754], ["O", 0.7221, 0.0462, 0.7045], ["O", 0.9977, 0.1583, 0.7148], ["O", 0.8508, 0.8653, 0.7083], ["O", 0.8262, 0.3766, 0.8036], ["O", 0.9607, 0.633, 0.7091], ["O", 0.5645, 0.6208, 0.8791], ["Ta", 0.5349, 0.2969, 0.734], ["O", 0.9989, 0.5372, 0.6584], ["Ta", 0.319, 0.9214, 0.7581], ["O", 0.5189, 0.5017, 0.8239], ["O", 0.0069, 0.5426, 0.9596], ["O", 0.1138, 0.3087, 0.9606], ["O", 0.8383, 0.7556, 0.8757]]}, "structure_after_r2scan": {"lattice_angstrom": [[9.567, 5.524, 0.0], [-9.567, 5.524, 0.0], [0.0, 0.0, 45.5]], "sites_fractional": [["Ga", 0.0002, 0.5044, 0.6193], ["Ga", 0.1731, 0.8349, 0.6171], ["Ga", 0.0018, 0.0036, 0.6175], ["Ga", 0.1683, 0.3328, 0.6162], ["Ga", 0.3328, 0.6628, 0.6179], ["Ga", 0.3344, 0.1677, 0.6168], ["Ga", 0.5041, 0.5032, 0.6148], ["Ga", 0.6713, 0.836, 0.6171], ["Ga", 0.5058, 0.0019, 0.6142], ["Ga", 0.6728, 0.3345, 0.6158], ["Ga", 0.8335, 0.6667, 0.6166], ["Ga", 0.8368, 0.1677, 0.6161], ["N", 0.1689, 0.6669, 0.6034], ["N", 0.3374, 0.0024, 0.6021], ["N", 0.169, 0.1671, 0.6026], ["N", 0.3344, 0.4996, 0.6017], ["N", 0.5004, 0.8308, 0.6036], ["N", 0.5034, 0.3336, 0.6033], ["N", 0.6699, 0.6705, 0.6021], ["N", 0.836, 0.002, 0.6018], ["N", 0.6713, 0.168, 0.6015], ["N", 0.8363, 0.5022, 0.6019], ["N", 0.0044, 0.8357, 0.6045], ["N", 0.0028, 0.3378, 0.6039], ["Ga", 0.1667, 0.6662, 0.5603], ["Ga", 0.3334, 0.0003, 0.5595], ["Ga", 0.1668, 0.1666, 0.5597], ["Ga", 0.333, 0.5002, 0.5594], ["Ga", 0.4998, 0.832, 0.56], ["Ga", 0.5004, 0.333, 0.5598], ["Ga", 0.6675, 0.6677, 0.5595], ["Ga", 0.8337, 0.0002, 0.5595], ["Ga", 0.6677, 0.1672, 0.5591], ["Ga", 0.8344, 0.5005, 0.5596], ["Ga", 0.0007, 0.8338, 0.5605], ["Ga", 0.0004, 0.3347, 0.5603], ["N", 0.0, 0.5, 0.5455], ["N", 0.1667, 0.8333, 0.5455], ["N", 0.0, 0.0, 0.5455], ["N", 0.1667, 0.3333, 0.5455], ["N", 0.3333, 0.6667, 0.5455], ["N", 0.3333, 0.1667, 0.5455], ["N", 0.5, 0.5, 0.5455], ["N", 0.6667, 0.8333, 0.5455], ["N", 0.5, 0.0, 0.5455], ["N", 0.6667, 0.3333, 0.5455], ["N", 0.8333, 0.6667, 0.5455], ["N", 0.8333, 0.1667, 0.5455], ["Ga", 0.0, 0.5, 0.5025], ["Ga", 0.1667, 0.8333, 0.5025], ["Ga", 0.0, 0.0, 0.5025], ["Ga", 0.1667, 0.3333, 0.5025], ["Ga", 0.3333, 0.6667, 0.5025], ["Ga", 0.3333, 0.1667, 0.5025], ["Ga", 0.5, 0.5, 0.5025], ["Ga", 0.6667, 0.8333, 0.5025], ["Ga", 0.5, 0.0, 0.5025], ["Ga", 0.6667, 0.3333, 0.5025], ["Ga", 0.8333, 0.6667, 0.5025], ["Ga", 0.8333, 0.1667, 0.5025], ["N", 0.1667, 0.6667, 0.4884], ["N", 0.3333, 1.0, 0.4884], ["N", 0.1667, 0.1667, 0.4884], ["N", 0.3333, 0.5, 0.4884], ["N", 0.5, 0.8333, 0.4884], ["N", 0.5, 0.3333, 0.4884], ["N", 0.6667, 0.6667, 0.4884], ["N", 0.8333, 1.0, 0.4884], ["N", 0.6667, 0.1667, 0.4884], ["N", 0.8333, 0.5, 0.4884], ["N", 0.0, 0.8333, 0.4884], ["N", 1.0, 0.3333, 0.4884], ["Ga", 0.1667, 0.6667, 0.4454], ["Ga", 0.3333, 1.0, 0.4454], ["Ga", 0.1667, 0.1667, 0.4454], ["Ga", 0.3333, 0.5, 0.4454], ["Ga", 0.5, 0.8333, 0.4454], ["Ga", 0.5, 0.3333, 0.4454], ["Ga", 0.6667, 0.6667, 0.4454], ["Ga", 0.8333, 1.0, 0.4454], ["Ga", 0.6667, 0.1667, 0.4454], ["Ga", 0.8333, 0.5, 0.4454], ["Ga", 0.0, 0.8333, 0.4454], ["Ga", 1.0, 0.3333, 0.4454], ["N", 0.0, 0.5, 0.4313], ["N", 0.1667, 0.8333, 0.4313], ["N", 0.0, 0.0, 0.4313], ["N", 0.1667, 0.3333, 0.4313], ["N", 0.3333, 0.6667, 0.4313], ["N", 0.3333, 0.1667, 0.4313], ["N", 0.5, 0.5, 0.4313], ["N", 0.6667, 0.8333, 0.4313], ["N", 0.5, 0.0, 0.4313], ["N", 0.6667, 0.3333, 0.4313], ["N", 0.8333, 0.6667, 0.4313], ["N", 0.8333, 0.1667, 0.4313], ["Ga", 0.0, 0.5, 0.3883], ["Ga", 0.1667, 0.8333, 0.3883], ["Ga", 0.0, 0.0, 0.3883], ["Ga", 0.1667, 0.3333, 0.3883], ["Ga", 0.3333, 0.6667, 0.3883], ["Ga", 0.3333, 0.1667, 0.3883], ["Ga", 0.5, 0.5, 0.3883], ["Ga", 0.6667, 0.8333, 0.3883], ["Ga", 0.5, 0.0, 0.3883], ["Ga", 0.6667, 0.3333, 0.3883], ["Ga", 0.8333, 0.6667, 0.3883], ["Ga", 0.8333, 0.1667, 0.3883], ["N", 0.1667, 0.6667, 0.3743], ["N", 0.3333, 1.0, 0.3743], ["N", 0.1667, 0.1667, 0.3743], ["N", 0.3333, 0.5, 0.3743], ["N", 0.5, 0.8333, 0.3743], ["N", 0.5, 0.3333, 0.3743], ["N", 0.6667, 0.6667, 0.3743], ["N", 0.8333, 1.0, 0.3743], ["N", 0.6667, 0.1667, 0.3743], ["N", 0.8333, 0.5, 0.3743], ["N", 0.0, 0.8333, 0.3743], ["N", 1.0, 0.3333, 0.3743], ["H", 0.3333, 1.0, 0.3518], ["H", 0.1667, 0.1667, 0.3518], ["H", 0.3333, 0.5, 0.3518], ["H", 0.5, 0.8333, 0.3518], ["H", 0.6667, 0.6667, 0.3518], ["H", 0.6667, 0.1667, 0.3518], ["H", 0.8333, 0.5, 0.3518], ["H", 0.0, 0.8333, 0.3518], ["H", 1.0, 0.3333, 0.3518], ["Ga", 0.9985, 0.5013, 0.9999], ["Ga", 0.1675, 0.837, 1.0], ["Ga", 0.9972, 0.9993, 0.0018], ["Ga", 0.1595, 0.3303, 0.9999], ["Ga", 0.3263, 0.6642, 0.9994], ["Ga", 0.3311, 0.1653, 0.0013], ["Ga", 0.4972, 0.5031, 0.9959], ["Ga", 0.667, 0.8332, 0.0015], ["Ga", 0.4982, 0.9979, 0.0009], ["Ga", 0.6664, 0.3306, 0.0014], ["Ga", 0.8288, 0.6604, 0.9993], ["Ga", 0.8297, 0.1648, 0.9992], ["N", 0.1632, 0.6685, 0.0144], ["N", 0.3336, 0.9992, 0.0149], ["N", 0.1647, 0.1676, 0.0146], ["N", 0.3288, 0.4973, 0.0126], ["N", 0.4958, 0.8282, 0.0139], ["N", 0.4993, 0.3366, 0.0124], ["N", 0.6639, 0.664, 0.0134], ["N", 0.8319, 0.0008, 0.0152], ["N", 0.6646, 0.1631, 0.0148], ["N", 0.8329, 0.4989, 0.0149], ["N", 0.9968, 0.8305, 0.0131], ["N", 0.995, 0.333, 0.0136], ["Ga", 0.1662, 0.6669, 0.057], ["Ga", 0.3335, 0.9996, 0.0574], ["Ga", 0.1665, 0.1674, 0.0573], ["Ga", 0.3332, 0.4997, 0.0561], ["Ga", 0.4991, 0.8323, 0.0569], ["Ga", 0.5002, 0.3349, 0.0562], ["Ga", 0.666, 0.6656, 0.0565], ["Ga", 0.8331, 0.0006, 0.0575], ["Ga", 0.6669, 0.1661, 0.0572], ["Ga", 0.8339, 0.5003, 0.0572], ["Ga", 0.9994, 0.8323, 0.0567], ["Ga", 0.999, 0.3333, 0.0567], ["N", 0.0, 0.5, 0.0711], ["N", 0.1667, 0.8333, 0.0711], ["N", 0.0, 0.0, 0.0711], ["N", 0.1667, 0.3333, 0.0711], ["N", 0.3333, 0.6667, 0.0711], ["N", 0.3333, 0.1667, 0.0711], ["N", 0.5, 0.5, 0.0711], ["N", 0.6667, 0.8333, 0.0711], ["N", 0.5, 0.0, 0.0711], ["N", 0.6667, 0.3333, 0.0711], ["N", 0.8333, 0.6667, 0.0711], ["N", 0.8333, 0.1667, 0.0711], ["Ga", 0.0, 0.5, 0.1142], ["Ga", 0.1667, 0.8333, 0.1142], ["Ga", 0.0, 0.0, 0.1142], ["Ga", 0.1667, 0.3333, 0.1142], ["Ga", 0.3333, 0.6667, 0.1142], ["Ga", 0.3333, 0.1667, 0.1142], ["Ga", 0.5, 0.5, 0.1142], ["Ga", 0.6667, 0.8333, 0.1142], ["Ga", 0.5, 0.0, 0.1142], ["Ga", 0.6667, 0.3333, 0.1142], ["Ga", 0.8333, 0.6667, 0.1142], ["Ga", 0.8333, 0.1667, 0.1142], ["N", 0.1667, 0.6667, 0.1282], ["N", 0.3333, 1.0, 0.1282], ["N", 0.1667, 0.1667, 0.1282], ["N", 0.3333, 0.5, 0.1282], ["N", 0.5, 0.8333, 0.1282], ["N", 0.5, 0.3333, 0.1282], ["N", 0.6667, 0.6667, 0.1282], ["N", 0.8333, 1.0, 0.1282], ["N", 0.6667, 0.1667, 0.1282], ["N", 0.8333, 0.5, 0.1282], ["N", 0.0, 0.8333, 0.1282], ["N", 1.0, 0.3333, 0.1282], ["Ga", 0.1667, 0.6667, 0.1712], ["Ga", 0.3333, 1.0, 0.1712], ["Ga", 0.1667, 0.1667, 0.1712], ["Ga", 0.3333, 0.5, 0.1712], ["Ga", 0.5, 0.8333, 0.1712], ["Ga", 0.5, 0.3333, 0.1712], ["Ga", 0.6667, 0.6667, 0.1712], ["Ga", 0.8333, 1.0, 0.1712], ["Ga", 0.6667, 0.1667, 0.1712], ["Ga", 0.8333, 0.5, 0.1712], ["Ga", 0.0, 0.8333, 0.1712], ["Ga", 1.0, 0.3333, 0.1712], ["N", 0.0, 0.5, 0.1853], ["N", 0.1667, 0.8333, 0.1853], ["N", 0.0, 0.0, 0.1853], ["N", 0.1667, 0.3333, 0.1853], ["N", 0.3333, 0.6667, 0.1853], ["N", 0.3333, 0.1667, 0.1853], ["N", 0.5, 0.5, 0.1853], ["N", 0.6667, 0.8333, 0.1853], ["N", 0.5, 0.0, 0.1853], ["N", 0.6667, 0.3333, 0.1853], ["N", 0.8333, 0.6667, 0.1853], ["N", 0.8333, 0.1667, 0.1853], ["Ga", 0.0, 0.5, 0.2283], ["Ga", 0.1667, 0.8333, 0.2283], ["Ga", 0.0, 0.0, 0.2283], ["Ga", 0.1667, 0.3333, 0.2283], ["Ga", 0.3333, 0.6667, 0.2283], ["Ga", 0.3333, 0.1667, 0.2283], ["Ga", 0.5, 0.5, 0.2283], ["Ga", 0.6667, 0.8333, 0.2283], ["Ga", 0.5, 0.0, 0.2283], ["Ga", 0.6667, 0.3333, 0.2283], ["Ga", 0.8333, 0.6667, 0.2283], ["Ga", 0.8333, 0.1667, 0.2283], ["N", 0.1667, 0.6667, 0.2424], ["N", 0.3333, 1.0, 0.2424], ["N", 0.1667, 0.1667, 0.2424], ["N", 0.3333, 0.5, 0.2424], ["N", 0.5, 0.8333, 0.2424], ["N", 0.5, 0.3333, 0.2424], ["N", 0.6667, 0.6667, 0.2424], ["N", 0.8333, 1.0, 0.2424], ["N", 0.6667, 0.1667, 0.2424], ["N", 0.8333, 0.5, 0.2424], ["N", 0.0, 0.8333, 0.2424], ["N", 1.0, 0.3333, 0.2424], ["H", 0.3333, 1.0, 0.2648], ["H", 0.1667, 0.1667, 0.2648], ["H", 0.3333, 0.5, 0.2648], ["H", 0.5, 0.8333, 0.2648], ["H", 0.6667, 0.6667, 0.2648], ["H", 0.6667, 0.1667, 0.2648], ["H", 0.8333, 0.5, 0.2648], ["H", 0.0, 0.8333, 0.2648], ["H", 1.0, 0.3333, 0.2648], ["Ta", 0.4216, 0.5422, 0.7407], ["O", 0.7082, 0.3321, 0.6556], ["O", 0.9808, 0.9755, 0.76], ["O", 0.5926, 0.6804, 0.7303], ["O", 0.4354, 0.8671, 0.7716], ["Ta", 0.8156, 0.5109, 0.6814], ["O", 0.9724, 0.6013, 0.8018], ["O", 0.0006, 0.0142, 0.9615], ["O", 0.2708, 0.4123, 0.8762], ["Ta", 0.8364, 0.99, 0.6813], ["O", 0.3866, 0.1146, 0.9067], ["O", 0.2384, 0.6345, 0.9046], ["O", 0.6965, 0.8619, 0.657], ["O", 0.4169, 0.7843, 0.8333], ["Ta", 0.8163, 0.1831, 0.8167], ["O", 0.1785, 0.1766, 0.9185], ["O", 0.4039, 0.0742, 0.8485], ["O", 0.6534, 0.0108, 0.8113], ["O", 0.8287, 0.1583, 0.6569], ["O", 0.4177, 0.5998, 0.7815], ["O", 0.0161, 0.6259, 0.8618], ["O", 0.3165, 0.2061, 0.8021], ["O", 0.8069, 0.6376, 0.6561], ["Ta", 0.8096, 0.4678, 0.9353], ["O", 0.0319, 0.916, 0.9109], ["O", 0.8295, 0.1388, 0.9586], ["O", 0.166, 0.1507, 0.8488], ["O", 0.542, 0.8118, 0.9138], ["Ta", 0.1559, 0.6847, 0.935], ["Ta", 0.372, 0.021, 0.6762], ["Ta", 0.5325, 0.8144, 0.8014], ["Ta", 0.228, 0.0294, 0.9286], ["O", 0.6866, 0.85, 0.9611], ["Ta", 0.6444, 0.6109, 0.8509], ["O", 0.8304, 0.0353, 0.911], ["Ta", 0.8246, 0.1854, 0.8856], ["O", 0.638, 0.7438, 0.8271], ["O", 0.6601, 0.4477, 0.7075], ["Nd", 0.8712, 0.5049, 0.7568], ["O", 0.8333, 0.3416, 0.7063], ["Nd", 0.5775, 0.2665, 0.8803], ["O", 0.1883, 0.3362, 0.657], ["Nd", 0.4046, 0.8528, 0.8792], ["O", 0.1822, 0.8483, 0.9585], ["O", 0.2239, 0.8524, 0.6571], ["Nd", 0.6794, 0.6852, 0.9259], ["O", 0.324, 0.9101, 0.7111], ["Ta", 0.7923, 0.8098, 0.7488], ["O", 0.3618, 0.1114, 0.745], ["Ta", 0.1221, 0.2926, 0.8551], ["Ta", 0.0104, 0.78, 0.8826], ["O", 0.7221, 0.212, 0.8533], ["O", 0.7297, 0.4834, 0.8464], ["O", 0.2989, 0.5648, 0.7136], ["O", 0.7049, 0.3297, 0.9625], ["Ta", 0.3587, 0.3898, 0.7983], ["Ta", 0.0372, 0.1651, 0.7539], ["O", 0.4791, 0.4168, 0.7618], ["Ta", 0.6483, 0.9739, 0.9373], ["O", 0.4884, 0.5296, 0.9557], ["O", 0.9872, 0.3713, 0.8418], ["Nd", 0.1705, 0.676, 0.695], ["Ta", 0.9052, 0.4931, 0.8337], ["O", 0.0213, 0.2756, 0.8985], ["O", 0.5307, 0.1723, 0.7001], ["O", 0.2376, 0.9397, 0.7941], ["O", 0.6912, 0.8574, 0.7736], ["O", 0.8173, 0.3395, 0.905], ["O", 0.214, 0.8478, 0.9047], ["O", 0.8021, 0.6627, 0.7631], ["O", 0.6265, 0.073, 0.9008], ["O", 0.2815, 0.6495, 0.9598], ["O", 0.3922, 0.3971, 0.7098], ["O", 0.3274, 0.1438, 0.6576], ["O", 0.3171, 0.6295, 0.6585], ["O", 0.491, 0.5103, 0.6548], ["O", 0.2013, 0.373, 0.8176], ["O", 0.9242, 0.1856, 0.7828], ["O", 0.2158, 0.3265, 0.7601], ["O", 0.1574, 0.7336, 0.7486], ["O", 0.6686, 0.4653, 0.9123], ["Ta", 0.2494, 0.046, 0.8286], ["O", 0.3098, 0.1308, 0.9625], ["O", 0.8032, 0.6208, 0.9594], ["Ta", 0.71, 0.1882, 0.6854], ["O", 0.5215, 0.9905, 0.9608], ["O", 0.6461, 0.3058, 0.7559], ["O", 0.1058, 0.8904, 0.8497], ["O", 0.9737, 0.6388, 0.9158], ["Nd", 0.3001, 0.475, 0.9246], ["Ta", 0.0083, 0.1474, 0.9356], ["O", 0.987, 0.0227, 0.657], ["O", 0.5219, 0.0266, 0.6555], ["O", 0.8953, 0.1249, 0.8509], ["Ta", 0.3373, 0.4762, 0.6763], ["O", 0.7064, 0.0367, 0.7042], ["O", 0.9811, 0.1569, 0.7165], ["O", 0.842, 0.8647, 0.7086], ["O", 0.8019, 0.3329, 0.8022], ["O", 0.9485, 0.6181, 0.7103], ["O", 0.5405, 0.5876, 0.8835], ["Ta", 0.5106, 0.2932, 0.7331], ["O", 0.9922, 0.5319, 0.659], ["Ta", 0.3006, 0.9078, 0.7574], ["O", 0.4928, 0.4603, 0.8281], ["O", 0.0014, 0.5241, 0.9586], ["O", 0.1231, 0.3157, 0.9588], ["O", 0.8196, 0.7269, 0.8752]]}, "definitions": "The barrier for holes is the channel's valence edge less the insulator's, and that for electrons is the insulator's conduction edge less the channel's. By our own rule, the glass's valence edge passes over one filled level for every 20 anions, which in oxides usually puts it 0.2 to 0.7 eV under the highest, and with nitrogen can put it further. Its conduction edge passes over up to as many empty levels that are spread over fewer than ten atoms.", "run_times": ["r²SCAN and HSE06 on the channel's crystal in our DFT code (4 atoms): 11 s on 16 vCPUs (Intel Xeon).", "melt, quench and vibrations of the glass with PET-MAD, 6 runs (99 atoms): 1,035 to 1,217 s each on 4 vCPUs (Intel Xeon).", "r²SCAN relaxation of the glass in our DFT code, 6 runs (99 atoms): 221 to 870 s each on 16 vCPUs (AMD EPYC, Intel Xeon).", "levels of the glass in our DFT code, once with HSE06 and twice with dielectric-dependent PBE0, 6 runs (99 atoms): 238 to 509 s each on 16 vCPUs (AMD EPYC, Intel Xeon).", "melt and quench of the insulator on the channel with PET-MAD, 10 runs (276 atoms): 773 to 1,729 s each on 16 vCPUs (AMD EPYC, Intel Xeon).", "r²SCAN relaxation of the stack in our DFT code, 10 runs (366 atoms): 447 to 1,585 s each on 16 vCPUs (AMD EPYC, Intel Xeon)."]}